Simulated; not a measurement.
{"material": "amorphous Hf₈₀Zr₁₃Y₇ oxide", "family": "amorphous high-κ oxides", "design": {"base": "Hf", "second": "Zr", "second_percent": 13, "third": "Y", "third_percent": 7, "fourth": null, "fourth_percent": 0, "nitrogen": 0}, "nominal_atomic_percent": {"Hf": 26.98, "O": 66.27, "Y": 2.36, "Zr": 4.38}, "method": "One cell of this glass, which learned potentials quenched from the melt and DFT then relaxed. One cell's values scatter about the glass's. Springs kept the hot anions from pairing. So fast a quench leaves more disorder than a real glass has, and the composition may really crystallise or unmix. VASP then calculated the cells in r²SCAN+rVV10 at one k-point, without spin. A cell counts as relaxed if no force is over 0.15 eV/Å. A learned potential proposes how the ions follow a strain or a field, and directions in which it slides are pinned. That can leave one cell's modulus a fifth too high. The moduli are Voigt's averages, an upper bound. Neighbours are counted within 1.32 times the cation's usual distance to its three nearest anions, and their means are over the cations. The mean bond length averages each kind of bond's median. The formation energy is from the elements' crystals and molecules, whose runs had their own cutoff and k-meshes, with no correction. The electrons' responses are plain r²SCAN's. The spectrum is of independent electrons on a finer mesh, with the empty bands raised by HSE06's shift. Tauc's line is fitted where α is 30,000 to 200,000 per cm, and no gap is given where it ends well below the cells' lowest transitions. The index is at 633 nm, from ε∞ in a finite field, with that spectrum's dispersion.", "check_against_measurements": {"summary": "Against measurements on dense films and bulk glasses of oxides and oxynitrides, this method's mean error, and its root-mean-square error in a change, were: density 1% low and 5% (45 cases); Young's modulus 18% low and 21% (29 cases); index 1% high and 3% (34 cases); dielectric constant κ 3% low and 37% (76 cases); Tauc gap 13% low and 23% (31 cases, and 1 with no value). Over amorphous materials of all sorts, they were 1% high and 2% for 50 bond lengths, and 1% high and 13% for 53 coordination numbers. No formation energy or thermal conductivity was compared.", "properties": {"density": {"bar": "met", "least_change_taken_as_resolved": "12%"}, "Young's modulus": {"bar": "missed, with an error in a change of 21% (23% among films), against a bar of 11% and 64% for predicting no change", "least_change_taken_as_resolved": "26%"}, "refractive index": {"bar": "missed, with an error in a change of 4.1% among films, against a bar of 3.5% and 19% for predicting no change", "least_change_taken_as_resolved": "7%"}, "dielectric constant κ": {"bar": "missed, with an error in a change of 37% (45% among films), against a bar of 15% and 90% for predicting no change", "least_change_taken_as_resolved": "57%"}, "Tauc gap": {"bar": "missed, with an error in a change of 23%, against a bar of 9% and 39% for predicting no change", "least_change_taken_as_resolved": "26%"}, "mean bond length": {"bar": "missed, with an error in a change of 2.7% among films, against a bar of 2% and 22% for predicting no change", "least_change_taken_as_resolved": "4%"}, "mean coordination number": {"bar": "missed, with an error in a change of 13% (15% among films), against a bar of 10% and 69% for predicting no change", "least_change_taken_as_resolved": "17%"}}}, "atoms_in_the_cell": {"Hf": 27, "O": 65, "Y": 2, "Zr": 4}, "density_g_per_cm3": 8.478, "youngs_modulus_gpa": 149.063, "mean_coordination": 6.152, "mean_bond_length_angstrom": 2.103, "formation_energy_ev_per_atom": -3.729, "static_dielectric_constant": 18.107, "refractive_index": 2.07, "tauc_gap_ev": 5.378, "bulk_modulus_gpa": 123.202, "shear_modulus_gpa": 57.405, "electronic_dielectric_constant": 4.16, "hse06_gap_between_levels_at_gamma_ev": 5.139, "failures": [], "structure_from_the_learned_potential": {"cubic_cell_side_angstrom": 10.8, "positions_angstrom": {"Hf": [[8.906, 2.14, 5.296], [4.866, 2.381, 1.121], [10.702, 4.258, 6.976], [6.442, 5.259, 0.087], [6.128, 9.585, 3.923], [3.402, 7.021, 9.424], [3.178, 7.917, 3.998], [0.864, 7.348, 6.286], [0.285, 7.278, 0.506], [3.329, 5.732, 1.572], [8.843, 6.616, 9.113], [9.064, 0.457, 9.786], [6.477, 0.133, 6.945], [5.943, 7.656, 6.681], [6.062, 5.878, 3.907], [1.955, 4.535, 4.371], [1.125, 9.335, 8.978], [6.662, 3.09, 8.413], [2.822, 0.907, 3.872], [9.061, 5.977, 4.838], [2.152, 3.583, 9.87], [8.061, 0.461, 2.058], [7.923, 8.277, 1.615], [5.224, 2.538, 5.116], [0.313, 2.028, 2.21], [4.058, 0.12, 8.997], [10.457, 9.831, 4.239]], "O": [[1.169, 0.257, 4.872], [7.137, 9.294, 5.846], [1.661, 5.359, 2.629], [8.276, 9.55, 3.34], [10.116, 6.241, 7.454], [3.453, 9.081, 9.866], [1.911, 0.752, 2.009], [9.396, 1.707, 0.746], [2.014, 6.226, 0.011], [4.708, 6.374, 0.09], [4.762, 6.708, 8.029], [8.485, 2.336, 9.173], [8.92, 4.209, 5.875], [3.735, 9.899, 3.392], [0.144, 9.123, 7.141], [6.432, 7.659, 2.857], [9.796, 7.694, 1.955], [4.135, 6.193, 3.37], [2.627, 6.463, 5.604], [0.287, 5.539, 5.208], [0.285, 3.725, 8.877], [10.146, 8.117, 9.61], [7.628, 4.905, 9.009], [8.164, 10.521, 8.108], [9.674, 3.071, 3.4], [7.564, 7.025, 0.004], [6.815, 2.035, 1.403], [8.408, 9.959, 0.423], [9.763, 7.952, 5.231], [5.73, 1.237, 8.531], [5.789, 4.635, 1.916], [1.574, 2.695, 3.703], [1.148, 9.087, 0.224], [5.192, 9.626, 7.732], [10.082, 5.666, 10.454], [4.454, 2.039, 3.102], [4.883, 8.361, 5.048], [6.527, 3.87, 4.298], [2.439, 10.455, 7.909], [1.869, 7.535, 8.125], [10.129, 0.311, 2.735], [10.48, 2.285, 6.529], [0.654, 3.206, 0.573], [7.706, 7.754, 7.869], [1.315, 8.458, 4.569], [8.138, 5.532, 3.186], [3.45, 1.548, 5.695], [3.343, 3.76, 0.758], [3.042, 4.987, 8.763], [5.271, 5.932, 5.79], [5.696, 0.461, 5.084], [7.371, 6.757, 5.381], [7.712, 1.582, 3.723], [2.796, 7.791, 2.01], [7.244, 2.078, 6.503], [0.057, 0.273, 9.165], [3.82, 4.038, 4.886], [2.816, 1.994, 8.943], [5.671, 3.498, 10.132], [5.196, 3.525, 7.057], [1.836, 3.921, 6.531], [4.229, 0.722, 0.179], [8.163, 4.294, 0.809], [6.302, 10.176, 2.019], [9.316, 0.008, 5.577]], "Y": [[1.662, 1.429, 6.919], [3.028, 9.807, 1.188]], "Zr": [[7.719, 3.5, 2.65], [8.949, 9.078, 6.871], [9.643, 3.596, 10.441], [3.815, 5.023, 6.819]]}}, "structure_relaxed_by_dft": {"cubic_cell_side_angstrom": 10.783, "positions_angstrom": {"Hf": [[8.897, 2.138, 5.285], [4.865, 2.392, 1.117], [10.686, 4.254, 6.947], [6.428, 5.25, 0.081], [6.111, 9.561, 3.925], [3.395, 7.005, 9.408], [3.164, 7.903, 3.993], [0.862, 7.339, 6.28], [0.287, 7.27, 0.541], [3.309, 5.716, 1.56], [8.837, 6.615, 9.114], [9.058, 0.455, 9.768], [6.477, 0.13, 6.935], [5.936, 7.642, 6.689], [6.029, 5.872, 3.912], [1.972, 4.557, 4.357], [1.129, 9.32, 8.972], [6.655, 3.087, 8.396], [2.815, 0.909, 3.869], [9.045, 5.977, 4.803], [2.139, 3.574, 9.854], [8.063, 0.468, 2.055], [7.879, 8.281, 1.612], [5.227, 2.529, 5.1], [0.327, 2.035, 2.204], [4.061, 0.117, 8.984], [10.421, 9.805, 4.219]], "O": [[1.154, 0.266, 4.855], [7.122, 9.269, 5.832], [1.617, 5.368, 2.609], [8.274, 9.541, 3.342], [10.1, 6.232, 7.447], [3.448, 9.062, 9.85], [1.913, 0.752, 1.999], [9.395, 1.697, 0.735], [2.005, 6.22, 0.003], [4.692, 6.366, 0.106], [4.775, 6.681, 8.041], [8.465, 2.326, 9.16], [8.906, 4.204, 5.846], [3.741, 9.881, 3.393], [0.144, 9.112, 7.133], [6.392, 7.644, 2.854], [9.774, 7.713, 1.98], [4.089, 6.15, 3.374], [2.622, 6.456, 5.592], [0.286, 5.531, 5.194], [0.282, 3.745, 8.859], [10.147, 8.101, 9.61], [7.622, 4.897, 8.994], [8.155, 10.494, 8.104], [9.659, 3.066, 3.384], [7.551, 7.012, 0.008], [6.809, 2.019, 1.4], [8.408, 9.945, 0.42], [9.746, 7.937, 5.222], [5.724, 1.232, 8.51], [5.759, 4.599, 1.903], [1.589, 2.707, 3.689], [1.152, 9.08, 0.236], [5.191, 9.591, 7.714], [10.062, 5.664, 10.475], [4.459, 2.032, 3.099], [4.877, 8.321, 5.036], [6.516, 3.881, 4.294], [2.444, 10.43, 7.895], [1.869, 7.525, 8.109], [10.114, 0.327, 2.734], [10.464, 2.284, 6.525], [0.649, 3.208, 0.566], [7.7, 7.74, 7.865], [1.31, 8.456, 4.566], [8.102, 5.539, 3.156], [3.453, 1.545, 5.689], [3.324, 3.75, 0.758], [3.037, 4.978, 8.758], [5.261, 5.926, 5.793], [5.685, 0.449, 5.08], [7.361, 6.737, 5.375], [7.682, 1.589, 3.722], [2.785, 7.777, 2.007], [7.239, 2.069, 6.495], [0.072, 0.284, 9.145], [3.829, 4.027, 4.879], [2.817, 1.993, 8.924], [5.658, 3.488, 10.118], [5.199, 3.521, 7.043], [1.84, 3.923, 6.507], [4.24, 0.723, 0.18], [8.133, 4.278, 0.798], [6.328, 10.108, 1.993], [9.29, 0.01, 5.566]], "Y": [[1.654, 1.409, 6.904], [3.044, 9.795, 1.186]], "Zr": [[7.698, 3.5, 2.644], [8.934, 9.063, 6.855], [9.625, 3.598, 10.418], [3.813, 5.001, 6.817]]}}, "run_times": ["melt and quench on the learned potential PET-MAD-S 1.6 (with VASP's single points, to correct its pressure), 6 runs (98 to 101 atoms): 5,396 to 7,397 s each on 4 vCPUs (AMD EPYC).", "r²SCAN+rVV10 relaxation in VASP, 6 runs (98 to 101 atoms): 224 to 477 s each on 16 vCPUs (AMD EPYC, Intel Xeon).", "r²SCAN response to a field in VASP, 4 runs (98 to 101 atoms): 1,582 to 1,911 s each on 16 vCPUs (AMD EPYC).", "r²SCAN+rVV10 force constants in VASP, 4 runs (98 to 101 atoms): 345 to 768 s each on 16 vCPUs (AMD EPYC, Intel Xeon).", "r²SCAN+rVV10 elastic constants in VASP, 6 runs (98 to 101 atoms): 541 to 1,653 s each on 16 vCPUs (AMD EPYC, Intel Xeon).", "HSE06 levels in VASP, 4 runs (98 to 101 atoms): 178 to 426 s each on 16 vCPUs (AMD EPYC).", "r²SCAN optical spectrum in VASP, 4 runs (98 to 101 atoms): 562 to 994 s each on 16 vCPUs (AMD EPYC)."]}